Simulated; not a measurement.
{"formula": "C12H9ClN2O4", "space_group": "P-1", "property": "refractive index and optical absorption", "method": {"name": "r²SCAN+rVV10 by independent particles, moved to HSE06's gap, without excitons, local fields, phonons or spin–orbit coupling", "program": "dft", "known_error": "In our tests on three crystals of molecules or rare-gas atoms the refractive index was 6 to 9% too high, partly because their relaxed cells are denser than the measured ones."}, "notes": ["Local fields, which are strong in a molecule or a molecular ion, would lower the index most along its bonds, and can halve the birefringence, though they hardly changed a carbonate's.", "The onsets rest on HSE06's gap, which is too narrow in such crystals, and leave out excitons, which lower a real edge and so take back much of that error, or reverse it. In our two tests, that gap lay 0.3 and 0.4 eV above the measured edge of absorption.", "Coordinates of k are in the reciprocal axes of the conventional cell.", "The remaining notes are on the crystal's structure and ground state.", "In a crystal of molecules, the gap in r²SCAN+rVV10 was typically 35 to 45% narrower than by G₀W₀ in our tests."], "values": {"refractive_index_at_long_wavelengths": 1.89, "electronic_permittivity": 3.57, "refractive_index_at_589_nm": 1.98, "refractive_index_at_589_nm_by_polarisation": {"at 27° from b": 1.56, "at 33° from c": 2.02, "at 38° from a": 2.29}, "birefringence_at_long_wavelengths": 0.593, "birefringence_at_589_nm": 0.729, "abbe_number": 12, "onset_of_direct_absorption_at_1_per_μm_eV": 3.53, "onset_above_band_gap_eV": 0.07, "onset_of_direct_absorption_at_10_per_μm_eV": 3.68, "direct_absorption_at_589_nm_per_μm": 0, "efficiency_of_an_ideal_solar_cell_0.5_μm_thick_by_direct_absorption_percent": 1.1}, "structure": {"cell": {"a": 5.721, "b": 9.435, "c": 10.339, "alpha": 93.04, "beta": 101.41, "gamma": 97.31}, "sites": [["C", "2i", -0.0031, 0.155, 0.2242], ["C", "2i", 0.0062, 0.1658, 0.3623], ["C", "2i", 0.1888, 0.9078, 0.5933], ["C", "2i", 0.1923, 0.2312, 0.1777], ["C", "2i", 0.2071, 0.2477, 0.4504], ["C", "2i", 0.366, 0.9886, 0.8192], ["C", "2i", 0.375, 0.9853, 0.6842], ["C", "2i", 0.3662, 0.292, -0.0043], ["C", "2i", 0.3904, 0.3112, 0.2661], ["C", "2i", 0.3929, 0.3175, 0.4043], ["C", "2i", 0.42, 0.6209, 0.7865], ["C", "2i", 0.4303, 0.6329, 0.9211], ["H", "2i", 0.039, 0.1742, -0.0174], ["H", "2i", 0.1885, 0.9006, 0.4882], ["H", "2i", 0.2085, 0.2535, 0.5553], ["H", "2i", 0.2652, 0.5592, 0.7202], ["H", "2i", 0.2847, 0.584, 0.9636], ["H", "2i", 0.3419, 0.2829, 0.8891], ["H", "2i", 0.5147, 0.0482, 0.8918], ["H", "2i", 0.4524, 0.6227, 0.5284], ["H", "2i", 0.5297, 0.0434, 0.6554], ["O", "2i", 0.0742, 0.5634, 0.1346], ["O", "2i", 0.092, 0.6177, 0.3629], ["O", "2i", 0.1055, 0.8052, 0.2194], ["O", "2i", 0.4379, 0.6771, 0.2724], ["N", "2i", 0.1859, 0.9214, 0.8652], ["N", "2i", 0.1882, 0.2272, 0.0462], ["Cl", "2i", 0.1777, 0.6648, 0.2478]], "relaxed_in": "r²SCAN+rVV10", "starting_structure": "a measured one from the Crystallography Open Database"}, "ground_state": {"method": "r²SCAN+rVV10", "program": "dft", "energy_above_hull_meV_per_atom": 510, "magnetic_order": "none"}, "notes_on_the_results": {"notes": ["Every transition is moved up by 0.67 eV, which makes the least direct gap 3.52 eV, as in HSE06. The band gap in HSE06 is 3.45 eV, and without phonons nothing is absorbed between the two.", "The transition across r²SCAN+rVV10's least direct gap, at the zone-boundary point k = (0.5, −0.5, 0), is weak: its Kane energy 2|p|²/m is 0.18 eV, as a mean over polarisations. The first transition at that point whose mean Kane energy is 1 eV or more lies 0.29 eV higher.", "Some polarisation reaches 1 per μm at 3.52 eV, and at 3.68 eV all of them do, a spread of 0.17 eV. The first polarisation lies at 37° from c and the last at 27° from b, 67° apart.", "Up to 11 eV, the mean ε₂, smoothed by 0.1 eV, has 6 peaks, of which the lowest in energy and the most prominent are 5.4 at 4.2 eV, 2.4 at 5.5 eV, 1.1 at 7.6 eV and 2.0 at 9.3 eV.", "The remaining notes are on the crystal's structure and ground state.", "Its volume ends 7% smaller than in the measured structure from which it began. The calculation leaves out thermal and zero-point expansion."]}, "run_times": {"this_property": ["HSE06 single point with band energies (56 atoms, 20 k-points, bands at 7 k-points): 38 s on 32 vCPUs (Intel Xeon).", "r²SCAN+rVV10 single point with independent-particle optics (56 atoms, 32 k-points, 231 bands, k·p interpolation between the k-points): 43 s on 16 vCPUs (Intel Xeon).", "r²SCAN+rVV10 single point with independent-particle optics (56 atoms, 32 k-points, 1 k-point for the optics, 78 empty bands): 38 s on 16 vCPUs (Intel Xeon).", "Together these used 42 vCPU-minutes."]}}